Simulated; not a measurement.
{"formula": "RbTlHg2Cl8", "space_group": "P-1", "property": "Bader charges", "method": {"name": "r²SCAN+rVV10, with Bader's analysis of the density", "program": "our DFT code", "known_error": "In our tests on over 100 crystals, our DFT code's and VASP's mean charges of an element differed by 0.01 e in the median, and by about 0.3 e at most, in perchlorates, where our DFT code's match a calculation with all the electrons."}, "notes": ["Sites are numbered by element in the order of the structure's list, and are given only where an element's atoms differ by 0.05 e or more.", "A Bader charge is not an oxidation state: in a salt it's usually smaller, and in an alloy it also counts how the atoms share the space.", "Our own script averages the atoms' charges, and gives any maximum of the density on a bond between two like atoms of a non-metal or metalloid to those atoms.", "The values leave out spin–orbit coupling.", "The remaining notes are on the crystal's structure and ground state.", "The gap of a halide in r²SCAN+rVV10 is typically 25 to 35% too narrow, by our tests."], "values": {"mean_charges_e": {"Rb": 0.88, "Tl": 1.38, "Hg": 0.91, "Cl": -0.51}, "charges_of_unlike_sites_e": {"Cl1": -0.59, "Cl2": -0.53, "Cl3": -0.44, "Cl4": -0.47}, "mean_basin_volumes_Å3": {"Rb": 29.1, "Tl": 18.1, "Hg": 23.9, "Cl": 31.1}}, "structure": {"cell": {"a": 6.446, "b": 6.622, "c": 8.794, "alpha": 69, "beta": 81.24, "gamma": 86.88}, "sites": [["Rb", "1a", 0, 0, 0], ["Tl", "1b", 0, 0, 0.5], ["Hg", "2i", 0.4851, 0.4557, 0.2426], ["Cl", "2i", 0.0925, 0.6878, 0.7672], ["Cl", "2i", 0.1975, 0.8058, 0.3313], ["Cl", "2i", 0.3464, 0.2268, 0.5085], ["Cl", "2i", 0.4409, 0.2466, 1.0049]], "relaxed_in": "r²SCAN+rVV10", "starting_structure": "a calculated one from the Alexandria database"}, "ground_state": {"method": "r²SCAN+rVV10", "program": "our DFT code", "energy_above_hull_meV_per_atom": 50, "magnetic_order": "none"}, "run_times": {"this_property": ["Our DFT code, r²SCAN+rVV10 single point with Bader charges (12 atoms, 120 k-points): 20 s on 16 vCPUs (Intel Xeon)."]}}